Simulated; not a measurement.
{"formula": "Hf2ZrNi4As4", "space_group": "Pm", "property": "band gap", "method": {"name": "HSE06, without phonons or spin–orbit coupling, but for the values that name the coupling", "program": "dft", "known_error": "In our tests HSE06 closed several narrow gaps, of up to 0.3 eV, and an optical one of 0.75 eV. A zero can also be false where the real crystal has a lower symmetry."}, "structure": {"cell": {"a": 6.415, "b": 3.8, "c": 7.185, "beta": 89.96}, "sites": [["Hf", "1a", 0, 0, 0], ["Hf", "1b", 0.0497, 0.5, 0.6231], ["Zr", "1a", 0.5085, 0, 0.1362], ["Ni", "1a", 0.382, 0, 0.7559], ["Ni", "1a", 0.9111, 0, 0.3747], ["Ni", "1b", 0.1633, 0.5, 0.2535], ["Ni", "1b", 0.6824, 0.5, 0.8728], ["As", "1a", 0.289, 0, 0.4406], ["As", "1a", 0.753, 0, 0.6832], ["As", "1b", 0.2964, 0.5, 0.935], ["As", "1b", 0.7893, 0.5, 0.2118]], "relaxed_in": "r²SCAN", "starting_structure": "a calculated one from the Open Quantum Materials Database"}, "values": {"band_gap_eV": 0.0, "band_gap_with_spin_orbit_eV": 0.0}, "ground_state": {"method": "r²SCAN", "program": "dft", "energy_above_hull_meV_per_atom": 18, "band_gap_eV": 0.0, "band_gap_with_spin_orbit_eV": 0.0, "magnetic_order": "none"}, "notes_on_the_results": {"notes": ["The valence and conduction bands overlap, by at least 0.54 eV.", "When HSE06 is made self-consistent with spin–orbit coupling, any gap is still under 0.05 eV."]}, "run_times": {"this_property": ["HSE06 single point with band energies (11 atoms, 105 k-points, bands at 16 k-points): 8.2 min on 16 vCPUs (AMD EPYC).", "HSE06+SOC single point with band energies (11 atoms, 105 k-points, bands at 5 k-points): 28 min on 32 vCPUs (AMD EPYC).", "Together these used 17 vCPU-hours."]}}